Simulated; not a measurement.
{"formula": "KSiSe3", "space_group": "P-1", "property": "spin–orbit splittings at the band edges", "method": {"name": "r²SCAN with spin–orbit coupling", "program": "dft", "known_error": "In our tests on 11 semiconductors with no atom heavier than tellurium, r²SCAN's split-off energies were typically 5% under the measured ones (in Carrier and Wei, arXiv:cond-mat/0403409), while its gaps are usually too narrow, and its spin splittings have had only one test against measurement (Sakano et al., arXiv:1205.3005)."}, "notes": ["The bands, and so the gap, were made self-consistent with spin–orbit coupling, with no atom moved.", "The crystal has an inversion, which with time reversal keeps every level twofold, so no band's spins are split.", "Coordinates of k are in the reciprocal axes of the conventional cell.", "The remaining notes are on the crystal's structure and ground state.", "The gap in r²SCAN+rVV10 is typically 20 to 30% too narrow, by our tests."], "structure": {"cell": {"a": 6.721, "b": 7.188, "c": 7.106, "alpha": 104.71, "beta": 101.94, "gamma": 114.8}, "sites": [["K", "2i", 0.2232, 0.3396, 0.1893], ["Si", "2i", 0.1461, 0.8871, 0.4382], ["Se", "2i", 0.1995, 0.6647, 0.6042], ["Se", "2i", 0.2515, 0.224, 0.6883], ["Se", "2i", 0.2915, 0.8952, 0.1882]], "relaxed_in": "r²SCAN+rVV10", "starting_structure": "a calculated one from the Alexandria database"}, "values": {"r²SCAN_gap_without_the_coupling_eV": 1.82, "r²SCAN_gap_with_the_coupling_eV": 1.81, "valence_top_at": "near k = (0.46, 0.06, −0.52)", "conduction_bottom_at": "near k = (0.02, 0.13, 0.05)", "valence_spin_splitting_meV": 0, "valence_spin_splitting_coefficient_α_eV_Å": 0, "conduction_spin_splitting_meV": 0, "conduction_spin_splitting_coefficient_α_eV_Å": 0}, "ground_state": {"method": "r²SCAN+rVV10", "program": "dft", "energy_above_hull_meV_per_atom": 31, "magnetic_order": "none"}, "notes_on_the_results": {"notes": ["Without the coupling, neither edge is a threefold level that lies clear of the other bands, so no split-off energy is given."]}, "run_times": {"this_property": ["r²SCAN single point (10 atoms, 36 k-points): 12 s on 4 vCPUs (Intel Xeon).", "r²SCAN single point (10 atoms, 150 k-points): 12 s on 16 vCPUs (Intel Xeon).", "r²SCAN single point with band energies, 2 runs (10 atoms, 36 k-points): 12 s (bands at 76 k-points) and 24 s (bands at 156 k-points) on 16 vCPUs (Intel Xeon).", "r²SCAN single point with band energies (10 atoms, 36 k-points, bands at 30 k-points): 17 s on 4 vCPUs (Intel Xeon).", "r²SCAN+SOC single point with band energies (10 atoms, 36 k-points, with a search for the band edges over many further k-points): 18 s on 16 vCPUs (Intel Xeon).", "Together these used 20 vCPU-minutes."]}}